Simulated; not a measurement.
{"formula": "CuCd2InS4", "space_group": "I-42m", "property": "surface energy and band edges", "of": {"face": "(1 1 0)", "terminations": ["S, with 2 Cd at 0.10 Å beneath it as cut", "CuInS2, with S at 1.90 Å beneath it as cut"]}, "method": {"name": "r²SCAN on a slab, with HSE06 for the band edges that are marked so", "program": "dft", "known_error": "In our tests on ten faces, ionisation energies were on average 0.4 eV off in HSE06 and 0.8 in r²SCAN, and up to 1.1 and 1.7 too low (MgO), and seven faces' affinities 0.3 and 0.4 eV off on average, and up to 0.9 and 1.2; the surface energy is untested."}, "notes": ["The cut breaks 4.3 Cd–S (2.54 Å), 2.2 Cu–S (2.32 Å) and 2.2 In–S (2.49 Å) bonds per nm², for the two new faces together.", "The slab's two sides differ, so its energy and stress are their means, and any pair of numbers is in the order of the terminations.", "The slab is bare and stoichiometric. A learned potential (PET-OMat) chose its cut and starting positions, from which r²SCAN relaxed it, with its middle held. A reconstruction may have been missed.", "The remaining notes are on the crystal's structure and ground state.", "r²SCAN puts Cu's and Ag's filled d levels too high, so such a compound's gap is typically 0.6 to 1.1 eV too narrow, and can close."], "structure": {"cell": {"a": 5.68, "c": 11.516}, "sites": [["Cu", "2a", 0, 0, 0], ["Cd", "4d", 0, 0.5, 0.25], ["In", "2b", 0, 0, 0.5], ["S", "8i", 0.2372, 0.2372, 0.1152]], "relaxed_in": "r²SCAN", "starting_structure": "a calculated one, made by putting other elements into a structure from the Materials Project or the Crystallography Open Database and relaxing it with the learned potential PET-OMat", "slab": {"atoms": 40, "thickness_A": 20.1, "surface_cell": {"a": 7.02, "b": 7.02, "gamma": 110.2}}}, "values": {"mean_surface_energy_J_per_m2": 0.49, "ionisation_energy_eV": [5.37, 5.38], "electron_affinity_eV": [4.77, 4.78], "ionisation_energy_hse06_eV": [6.05, 6.01], "electron_affinity_hse06_eV": [4.59, 4.55], "mean_tensile_surface_stress_averaged_over_directions_N_per_m": 0.1, "outer_atoms_move_out_from_slab_middle_A": [{"S": -0.04}, {"S": 0.16, "In": -0.46, "Cu": -0.54}]}, "ground_state": {"method": "r²SCAN", "program": "dft", "energy_above_hull_meV_per_atom": 11, "magnetic_order": "none"}, "run_times": {"this_property": ["The learned potential PET-OMat, first guess at the structure, which DFT may not use (8 atoms): 11 s on 4 vCPUs (AMD EPYC).", "The learned potential PET-OMat, screening and relaxations of candidate slabs, 3 runs (at most 128 atoms): from 53 s (1 face) to 4.1 min (13 faces) on 16 vCPUs (AMD EPYC), summing to 6.0 min.", "r²SCAN single point, 6 runs (cell with vacuum): from 19 s (32 atoms, 25 k-points) to 51 s (64 atoms, 15 k-points) on 16 vCPUs (AMD EPYC), summing to 3.2 min.", "r²SCAN single point, 7 runs: from 17 s (8 atoms, 144 k-points) to 40 s (24 atoms, 25 k-points, cell with vacuum) on 4 vCPUs (AMD EPYC), summing to 3.2 min.", "r²SCAN relaxation in a fixed cell, 6 runs (cell with vacuum): from 18 s (24 atoms, 16 k-points, 4 steps) to 70 s (64 atoms, 8 k-points, 4 steps) on 16 vCPUs (AMD EPYC), summing to 3.6 min.", "r²SCAN single point with band energies, 3 runs (cell with vacuum): from 39 s (32 atoms, 25 k-points, bands at 28 k-points) to 2.0 min (64 atoms, 15 k-points, bands at 18 k-points) on 16 vCPUs (AMD EPYC), summing to 3.5 min.", "r²SCAN single point with band energies, 2 runs (8 atoms, bands at 1 k-point): 6 s (5×5×5 k-mesh) and 8 s (75 k-points) on 4 vCPUs (AMD EPYC).", "HSE06 single point (8 atoms, 75 k-points): 9 s on 16 vCPUs (AMD EPYC).", "HSE06 single point, 2 runs (24 atoms, 9 k-points, cell with vacuum): 4.0 to 8.4 min each on 16 vCPUs (AMD EPYC).", "HSE06 single point, unfinished (48 atoms, 6 k-points, cell with vacuum): 5.0 h on 16 vCPUs (AMD EPYC).", "Together these used 88 vCPU-hours.", "These runs were for 3 cuts of its faces together."]}}